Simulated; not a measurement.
{"formula": "Co2RuGaC", "space_group": "P4/mmm", "property": "electric field gradients and quadrupole couplings", "method": {"name": "r²SCAN", "program": "dft", "known_error": "In our tests on 74 crystals, none a known magnet or with a U, 83 quadrupole couplings lay typically 10% from the measured ones, but small ones can be far off, and in four salts with nearly degenerate d orbitals Fe's Mössbauer splittings were mostly 1.6 to 3 times too large."}, "notes": ["The gradients are for atoms at rest. Vzz is the tensor's principal value of largest size. A coupling is the size of eQVzz/h, for the isotope's tabulated quadrupole moment Q (Stone, IAEA, INDC(NDS)-0833, 2021).", "The gradients are those of the magnetic state, whose order, uneven filling of the orbitals or slight distortion can give a site a gradient or an asymmetry that the structure's symmetry forbids. Where it makes a site's atoms differ, the largest is given. An NQR line leaves out the hyperfine field of that order, which would split it.", "The remaining notes are on the crystal's structure and ground state.", "r²SCAN puts the magnetic metals Cr, Fe and Co too low in energy beside many of their compounds, so one that has been made can seem unstable, most of all where that element is among its competing phases.", "r²SCAN can give a metal moments that are too large, or that the real one lacks, and can choose the wrong order."], "caution": "Some of these results are doubtful; see the notes after them.", "values": {"sites": {"Co": {"Vzz_1e21_V_per_m2": -4.21, "asymmetry": 0.54, "isotope": "59Co", "quadrupole_coupling_size_MHz": 42.7, "highest_NQR_line_MHz": 8.88}, "Ru": {"Vzz_1e21_V_per_m2": -9.27, "asymmetry": 0.0, "isotope": "101Ru", "quadrupole_coupling_size_MHz": 103, "highest_NQR_line_MHz": 30.9}, "Ga": {"Vzz_1e21_V_per_m2": 4.16, "asymmetry": 0.0, "Vzz_axis": "along c", "isotope": "69Ga", "quadrupole_coupling_size_MHz": 17.2, "highest_NQR_line_MHz": 8.61}, "C": {"Vzz_1e21_V_per_m2": -0.04, "asymmetry": 0.0}}}, "structure": {"cell": {"a": 3.75, "c": 3.984}, "sites": [["Co", "2e", 0, 0.5, 0.5], ["Ru", "1a", 0, 0, 0], ["Ga", "1c", 0.5, 0.5, 0], ["C", "1b", 0, 0, 0.5]], "relaxed_in": "r²SCAN", "starting_structure": "a calculated one from the Alexandria database"}, "ground_state": {"method": "r²SCAN", "program": "dft", "energy_above_hull_meV_per_atom": 134, "magnetic_order": "antiferromagnetic"}, "notes_on_the_results": {"notes": ["By Löwdin's projections, Ga's p orbital along the axis of Vzz holds 0.79 electrons, and the two across it 0.80 each on average. These counts move charge from anions to cations, so they compare only between sites with like neighbours, and to about 0.03 electron. In our tests an imbalance of under 0.2 electron followed the gradient poorly.", "At Co, Ru and C, a coarser mesh of k-points may change the gradient by up to a quarter, or by 0.04 × 10²¹ V/m² where it is small."]}, "run_times": {"this_property": ["r²SCAN single point with electric field gradients, 2 runs (10 atoms, spin-polarised): 34 s (1,620 k-points) and 47 s (3,388 k-points) on 16 vCPUs (AMD EPYC).", "r²SCAN single point (10 atoms, 784 k-points, spin-polarised): 62 s on 4 vCPUs (AMD EPYC).", "Together these used 26 vCPU-minutes."]}}